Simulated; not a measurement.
{"step": "Hf(NH2)Cl4* → HfCl4* + NH2*", "face": "HfN(100)", "about": "Part of a network of reactions for the thermal atomic layer deposition of HfN on itself. The slab was cut from the crystal at rev-vdW-DF2's lattice (a = 4.529 Å), and is 6.9 Å thick, with its lowest 50% of atoms held and Hf and N outermost. In rev-vdW-DF2 it had the lowest surface energy of 6 endings with the film's own formula, of 6 low-index faces that aren't polar, each in its smallest cell. In rev-vdW-DF2's tests of this slab with Cl, CO and an adatom, a finer k-mesh than the energies' moved an energy of adsorption by up to 0.02 eV (1.1%), a wider cell (where the site was the same) by 0.01 eV (0.6%), and more held layers by 0.07 eV (3.0%), where the percentages are of those energies' mean size. Its low work function can bring the program's warning of density in the vacuum, but 7.5 Å more vacuum moved the energies of NH₃, NH₂ and Br by at most 0.001 eV (0.1% of their binding). Vibrations are taken on a rigid slab, so by the reduced mass the stretch of a bond to one of its N, other than H's, can be a quarter or more too low.", "method": "Plane-wave PAW DFT in our DFT code. rev-vdW-DF2 made the structures and vibrations, from starts that learned potentials proposed, and r²SCAN+rVV10, optB88-vdW and RPBE are single points on those structures. optB88-vdW is close kin to rev-vdW-DF2, so their agreement shows little, and RPBE has no dispersion, so it binds large fragments too weakly. A star marks what is adsorbed. Each fragment is alone in its cell on a clean face, where a film that grows is crowded and rough. Energies are electronic, with no zero-point energy unless they say so. The slab is Hf40N40, with its lowest 40 atoms held, in a cell of 1.03 nm² by 25 Å, with a dipole correction. Its k-mesh is 2×2 shifted for structures and 3×3 for energies, which are extrapolated from a Gaussian smearing of 0.2 eV. Each energy had a search for lower electronic states. rev-vdW-DF2's also tested for a magnet, and the other methods have spin only where it found one. Wavenumbers are with the slab held still, so by the reduced mass the stretch of a bond to one of its atoms is too low, by up to about half where that atom is much the lighter. Reactants and products are each at their lowest found, and apart, from runs that aren't among those timed here. For a metal complex that any cycle doses, a whole silane, H2, O2, O3 and N2O, that is only among the forms in which it lands from the gas. Atoms count as bonded within 1.22 times the sum of their covalent radii plus 0.1 Å, and hollows of different stacking aren't told apart.", "search": "The learned potential PET-MAD began 18 scans and 40 guesses with the bonds half made, and refined the lowest, which it also tried at 24 other places. Another learned potential climbed from 32 copies of the lowest tops. DFT tried 1 of the lowest paths, and a lower one may exist. Moves between sites and conformers are taken to be faster than the step. One calculator jumped between all these structures, which is the likely cause of any warning on its trajectory's energy.", "known_errors": ["Against 15 barriers of small molecules on Ru, Rh, Ir and NiAl, derived from measurements (three are those of functionals that match molecular beams, one of them RPBE), the mean absolute error was 0.41 eV (46% of the mean size) in rev-vdW-DF2, 0.50 (55%) in r²SCAN+rVV10, 0.35 (39%) in optB88-vdW and 0.16 (18%) in RPBE. On average rev-vdW-DF2 put the 7 from the gas 0.56 eV (77%) too low, the 5 splittings on the surface 0.29 eV (31%) too low and the 3 recombinations 0.28 eV (22%) too high. In rev-vdW-DF2, 29 differences between them of over 0.2 eV (0.87 on average) were 58% off, and 86% had the right sign. So rev-vdW-DF2 missed our pass mark (0.2 eV and 25%, with differences under 50% off and 85% right in sign). RPBE met it. Trends between faces are barely tested. No measured case had a halogen, a precursor or a large ligand, or was on Mo or a silicide.", "In all 26 whole reactions that were checked against tabulated enthalpies (of metal halides, carbonyls and RuO₄), all four methods put the way from the gaseous precursor to the film too far uphill, by a mean 1.6 to 1.9 eV a molecule (47% to 57% of the mean size). Their spread doesn't show this error, and how it's shared among the steps is unknown.", "A random 162 steps were searched again on PET-MAD alone, about three times as hard and from another seed. In rev-vdW-DF2 its top was over 0.1 eV lower (about 14% of a typical barrier) in 24, and that much higher in 11. Only 10 of the lower ones were converged saddles that lead to the products, and those were at most 0.5 eV lower.", "As a test of the program alone, VASP made r²SCAN+rVV10 single points on the same structures for 1099 steps of smaller fragments without spin. Its barriers differed from our DFT code's by a mean 0.004 eV (0.6% of their mean size), and by at most 0.03."], "outcome": "The top is a saddle that was converged on DFT's forces, with a negative curvature along its mode. DFT relaxations from its two sides gave the structures before and after it. Those could stop at 0.05 eV/Å, so either may be a shelf and no true minimum.", "top_above_the_reactants_eV": {"rev-vdW-DF2": 1.08, "r²SCAN+rVV10": 1.15, "optB88-vdW": 1.07, "RPBE": 1.13, "range": "0.08 eV, 7% of their mean size (0.08 eV without RPBE)"}, "reaction_energy_eV": {"rev-vdW-DF2": 0.2, "r²SCAN+rVV10": 0.2, "optB88-vdW": 0.19, "RPBE": 0.41, "range": "0.22 eV, 88% of their mean size (0.01 eV without RPBE)", "signs": "agree"}, "rates": {"about": "By transition-state theory, at kT/h over the highest in free energy of the top and the two sides, with no tunnelling, diffusion or count of equivalent paths. Where two fragments meet, a constant is per site, and is to be multiplied by both coverages. The adsorbate's atoms vibrate harmonically on a rigid slab, with imaginary modes and those under 50 cm⁻¹ raised to that, which understates the entropy of what is loosely bound.", "°C": [200, 300, 400], "forward": {"rev-vdW-DF2_zero_point_change_to_the_top_eV": -0.01, "rev-vdW-DF2_prefactor_over_the_top_at_300_°C_per_s": "4.4e+12", "log10_rate_constant_per_s": {"rev-vdW-DF2": [1.3, 3.3, 4.7], "r²SCAN+rVV10": [0.5, 2.6, 4.1], "optB88-vdW": [1.4, 3.4, 4.8], "RPBE": [0.7, 2.8, 4.3], "range": [0.9, 0.8, 0.7], "range_without_RPBE": [0.9, 0.8, 0.7]}}, "backward": {"rev-vdW-DF2_zero_point_change_to_the_top_eV": -0.01, "rev-vdW-DF2_prefactor_over_the_top_at_300_°C_per_s": "1.2e+13", "log10_rate_constant_per_s": {"rev-vdW-DF2": [3.8, 5.5, 6.6], "r²SCAN+rVV10": [3.0, 4.8, 6.0], "optB88-vdW": [3.9, 5.5, 6.7], "RPBE": [5.5, 6.9, 7.8], "range": [2.5, 2.1, 1.8], "range_without_RPBE": [0.9, 0.7, 0.7]}}}, "in_rev-vdW-DF2": {"apart": {"Hf(NH2)Cl4*": "Hf to 4 Hf and 1 N; Cl to 1 Hf (×3); N to 1 Hf", "HfCl4*": "Hf to 4 Hf and 1 N; Cl to 1 Hf (×4)", "NH2*": "N to 2 Hf"}, "along_the_path": {"before": {"eV_against_the_top_on_the_structures_mesh": -1.08, "parting_Hf1–N6_Å": 2.2, "bonded": "Hf to 4 Hf and 1 N; Cl to 1 Hf (×3); N to 1 Hf"}, "top": {"eV_against_the_top_on_the_structures_mesh": 0.0, "parting_Hf1–N6_Å": 2.97, "bonded": "Hf to 4 Hf and 1 N; Cl to 1 Hf (×3); N to 2 Hf"}, "after": {"eV_against_the_top_on_the_structures_mesh": -0.27, "parting_Hf1–N6_Å": 3.68, "bonded": "Hf to 4 Hf and 1 N; Cl to 1 Hf (×3); N to 2 Hf"}}, "at_the_top": {"bonds_to_the_slab_Å": {"Hf1–N(s)": [2.25], "Hf1–Hf(s)": [3.13, 3.29, 3.31, 3.43], "Cl2–Hf(s)": [2.56], "Cl4–Hf(s)": [2.58], "Cl5–Hf(s)": [2.59], "N6–Hf(s)": [2.24, 2.73]}, "own_bonds_Å": {"Hf1–Cl2": 2.53, "Hf1–Cl3": 2.4, "Hf1–Cl4": 2.53, "Hf1–Cl5": 2.51, "N6–H7": 1.02, "N6–H8": 1.03}, "bader_charge_e": -1.33, "bader_charges_e": {"Hf1": 1.98, "Cl2": -0.69, "Cl3": -0.65, "Cl4": -0.69, "Cl5": -0.68, "N6": -1.29, "H7": 0.35, "H8": 0.34}, "work_function_eV": {"clean": 2.87, "with_it": 4.36}, "d_band_centre_of_the_bonded_atoms_when_clean_eV": 1.44, "largest_move_of_a_slab_atom_Å": 0.19, "wavenumbers_cm-1": "185i 50 55 72 87 111 114 126 140 198 211 219 224 256 259 273 321 424 516 708 742 1500 3347 3429", "structure_Å": "Hf1 0.00 0.00 2.33; Cl2 1.26 2.19 2.54; Cl3 -0.84 0.49 4.52; Cl4 -0.97 -2.32 2.52; Cl5 2.24 -1.10 2.59; N6 -2.91 0.45 1.92; H7 -2.85 -0.43 2.44; H8 -3.13 1.17 2.62; Hf(s) 1.22 1.99 -0.01; Hf(s) 2.28 -1.07 0.00; Hf(s) -1.86 0.96 0.01; Hf(s) -0.80 -2.13 -0.04; N(s) 0.21 -0.08 0.10; Hf(s) -4.76 -0.04 -0.02"}}, "run_times": ["a search for a fragment's poses with the learned potential PET-MAD (88 atoms): 406 s on 16 vCPUs (AMD EPYC).", "a search for a step's saddles with the learned potential PET-MAD (88 atoms): 770 s on 16 vCPUs (AMD EPYC).", "rev-vdW-DF2 search for a saddle and its ends in our DFT code, with the learned potential PET-MAD choosing the steps (88 atoms): 1,415 s on 16 vCPUs (Intel Xeon).", "rev-vdW-DF2 relaxation of a slab in our DFT code (80 atoms): 41 s on 16 vCPUs (AMD EPYC).", "rev-vdW-DF2 single point on a slab in our DFT code, with a search for lower electronic states, 3 runs (80 to 88 atoms): 50 to 641 s each on 16 vCPUs (AMD EPYC, Intel Xeon).", "r²SCAN+rVV10 single point on a slab in our DFT code, with a search for lower electronic states, 2 runs (80 to 88 atoms): 185 to 297 s each on 16 vCPUs (AMD EPYC, Intel Xeon).", "optB88-vdW single point on a slab in our DFT code, with a search for lower electronic states, 2 runs (80 to 88 atoms): 68 to 108 s each on 16 vCPUs (AMD EPYC).", "RPBE single point on a slab in our DFT code, with a search for lower electronic states, 2 runs (80 to 88 atoms): 60 to 104 s each on 16 vCPUs (AMD EPYC).", "searches for saddles and their ends with a learned potential, and not DFT (88 atoms): 35 s on one shared H100.", "rev-vdW-DF2 force constants of an adsorbate by finite differences in our DFT code, 2 runs (88 atoms): 1,051 to 1,386 s each on 16 vCPUs (AMD EPYC, Intel Xeon)."]}